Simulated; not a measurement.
{"formula": "ErMnNi4", "space_group": "F-43m", "property": "optical response and colour of a metal", "method": {"name": "r²SCAN", "program": "our DFT code", "known_error": "In our tests on 21 metals, its reflectance near 633 nm missed the measured one by 4 percentage points in the median, but by 19 to 28 in copper, TiN and AuAl₂, and in an earlier test by 38 in VN."}, "notes": ["The spectrum is that of independent particles, without local fields or spin–orbit coupling. The free electrons' damping isn't calculated, but taken as 0.1 eV. The transitions between bands are smeared by 0.1 eV, and their lifetimes, which would smooth peaks and dips, are left out.", "A reflectance is a flat surface's at normal incidence, and the colour is that of its mirror reflection in daylight. They and ε are means over polarisations. The film is free-standing and has that mean ε, and the sunlight is AM1.5G. The sphere is far smaller than the wavelength, and a value for a range is a mean over photon energy.", "These are the figures of the magnetic order that is given, and can change much with that order. The plasma energy and colour can be far off if the moments are false. The 4f electrons of Er are held in the core, so every transition from or to them is missing.", "The lowest plasmon is taken as the first energy at which ε₁ rises through zero with an ε₂ under 2, or under 5 if that zero is sharp. The strongest peak of energy loss can lie far higher. Over 8 eV ε₁ often grazes zero, so the plasmon can be many eV wide, and another zero could have counted. Its energy hasn't been tested against measurement.", "The remaining notes are on the crystal's structure and ground state.", "Er is calculated as trivalent, with its 4f electrons held in the core, so their moment and levels are left out. Its PAW file is pslibrary's, regenerated with an added f projector that was set by agreement with VASP.", "r²SCAN can give a metal moments that are too large, or that the real one lacks, and can choose the wrong order."], "structure": {"cell": {"a": 6.842}, "sites": [["Er", "4a", 0, 0, 0], ["Mn", "4c", 0.25, 0.25, 0.25], ["Ni", "16e", 0.624, 0.624, 0.624]], "relaxed_in": "r²SCAN", "starting_structure": "a calculated one from the Materials Project"}, "values": {"unscreened_plasma_energy_of_free_electrons_eV": 3.64, "lowest_plasmon_eV": 9.84, "interband_onset_eV": null, "reflectance_percent": {"450 nm": 54, "550 nm": 65, "633 nm": 68, "650 nm": 68}, "permittivity_at_633_nm": {"ε1": -13, "ε2": 23}, "interband_ε2": {"0.5 eV": 66, "0.75 eV": 60, "1 eV": 62, "1.25 eV": 39, "1.5 eV": 37, "2 eV": 22, "3 eV": 10, "5 eV": 7.4}, "plasmonic_quality_−ε1/ε2_at_633_nm": 0.55, "colour_CIELAB": {"L*": 84, "a*": 0, "b*": 8, "C*": 9}, "sunlight_absorbed_by_an_opaque_piece_percent": 35, "daylight_through_a_10_nm_film_percent": 24, "absorption_of_a_small_sphere_in_water_um2_per_um3": {"400 to 700 nm": 18, "700 to 1350 nm": 3.5}, "mean_interband_ε2_from_800_to_2500_nm": 52}, "ground_state": {"method": "r²SCAN", "program": "our DFT code", "energy_above_hull_meV_per_atom": 8, "magnetic_order_without_4f_moments": "ferromagnetic"}, "notes_on_the_results": {"notes": ["The mean ε₁ first rises through zero at 0.43 eV, but with an ε₂ of 74 that is too damped to count as a plasmon. The lowest zero that is sharp, or has little loss, is the plasmon at 9.84 eV.", "Up to 8 eV, the mean ε₂ of the transitions between bands has a local peak of 65 at 0.6 eV. It is already over 1 at 0.3 eV, the lowest energy that is looked at, so no onset is given. A clear window, in which it stays under 1 just above the plasmon, is looked for only where the plasmon lies under 5 eV.", "The absorption of a small sphere of it in water has no strong, clear peak between 0.5 and 5 eV, but rises to 65 μm² per μm³ by 5 eV. The sphere's plasmon needs ε₁ near −3.5 and a small ε₂."]}, "run_times": {"this_property": ["Our DFT code, r²SCAN single point with independent-particle optics (6 atoms, 10×10×10 k-mesh, 56 empty bands, spin-polarised): 6.4 min on 4 vCPUs (AMD EPYC)."]}}